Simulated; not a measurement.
{"formula": "CdGeI4", "space_group": "C2/m", "property": "effective masses", "method": {"name": "r²SCAN+rVV10 without spin–orbit coupling or phonons, as the bare bands' conductivity masses, averaged over each edge's carriers at 300 K", "program": "The DFT code and BoltzTraP2 26.3.1", "known_error": "In our tests against HSE06 with spin–orbit coupling, r²SCAN's mean masses were 8% off for the electrons of 12 semiconductors and 13% off for the holes of nine, which were mostly too light."}, "notes": ["The layers lie in the bc plane.", "A carrier's mass is the harmonic mean over directions.", "The distance to the next band is the least at one k-point, among the states within 0.1 eV of the edge.", "Spin–orbit coupling on its heavy atoms can change the masses markedly.", "Coordinates of k are in the reciprocal axes of the conventional cell.", "The remaining notes are on the crystal's structure and ground state.", "The gap of a halide in r²SCAN+rVV10 is typically 25 to 35% too narrow, by our tests."], "structure": {"cell": {"a": 15.664, "b": 4.237, "c": 7.322, "beta": 118.11}, "sites": [["Cd", "2a", 0, 0, 0], ["Ge", "2d", 0, 0.5, 0.5], ["I", "4i", 0.1263, 0, 0.7932], ["I", "4i", 0.3745, 0, 0.7083]], "relaxed_in": "r²SCAN+rVV10", "starting_structure": "a calculated one, made by putting other elements into a structure from the Materials Project or the Crystallography Open Database and relaxing it with the learned potential PET-OMat"}, "values": {"electron_mass_mₑ": 0.56, "electron_masses_by_direction_mₑ": {"along c": 0.39, "along b": 0.57, "normal to the bc plane": 0.96}, "electron_mass_within_layers_mₑ": 0.46, "electron_density_of_states_mass_mₑ": 0.87, "effective_density_of_conduction_states_at_300_K_per_cm3": 2e+19, "conduction_bottom_at": "near k = (0, 0.48, 0.5)", "distance_to_the_next_conduction_band_eV": 0.81, "hole_mass_mₑ": 1.0, "hole_masses_by_direction_mₑ": {"along b": 0.62, "at 10° from the normal to the ab plane": 1.1, "at 10° from a": 2.3}, "hole_mass_within_layers_mₑ": 0.85, "hole_density_of_states_mass_mₑ": 2.8, "effective_density_of_valence_states_at_300_K_per_cm3": 1.2e+20, "valence_top_at": "near k = (0, 0.08, 0.5)", "distance_to_the_next_valence_band_eV": 0.51}, "ground_state": {"method": "r²SCAN+rVV10", "program": "dft", "energy_above_hull_meV_per_atom": 5, "magnetic_order": "none"}, "run_times": {"this_property": ["r²SCAN+rVV10 single point with band energies, 3 runs (6 atoms, 48 k-points): from 5 s (bands at 2 k-points) to 12 s (bands at 72 k-points) on 4 vCPUs (AMD EPYC), summing to 24 s.", "r²SCAN+rVV10 single point with band energies, 4 runs (6 atoms, 48 k-points): from 8 s (bands at 250 k-points) to 11 s (bands at 293 k-points) on 16 vCPUs (AMD EPYC), summing to 36 s.", "BoltzTraP2, band interpolation and Boltzmann transport (6 atoms, 2 bands, 615 irreducible k-points): 25 s on 4 vCPUs (Intel Xeon).", "Together these used 13 vCPU-minutes."]}}